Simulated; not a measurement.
{"formula": "VNiIr2", "space_group": "P4/mmm", "property": "relaxed structure and formation energy", "method": {"name": "r²SCAN", "program": "dft", "known_error": "On magnetic metals in our tests, it missed measured formation enthalpies by 0.08 eV per atom and volumes by 2% on average. Its competing phases and elements may have used any of our builds. Put on one zero, their energies agreed within 0.13 meV per atom in nine of ten, but about one magnetic run in fifty ended in another state."}, "notes": ["A learned potential took the relaxation's first steps, and DFT finished it. No distortion of lower symmetry was looked for, except any that an order of spins or orbitals brings, so the crystal may be unstable against one.", "The values with spin–orbit coupling rest on a further run, with no atom moved and the spins started along c. All the others leave it out.", "The hull is built from a list of measured and predicted phases of these elements, in the same method. Most of those were relaxed by a learned potential and then loosely by DFT, which in a few left the potential's cell as it was.", "In our tests the cohesive energies of 22 transition metals missed by 0.4 eV per atom on average, and a compound carries its elements' errors in proportion.", "The states at the Fermi level are averaged over about 0.1 eV.", "The formation energy is relative to bcc V, ferromagnetic fcc Ni and fcc Ir."], "caution": "Some of these results are doubtful; see the notes after them.", "structure": {"cell": {"a": 3.81, "c": 3.569}, "sites": [["V", "1a", 0, 0, 0], ["Ni", "1c", 0.5, 0.5, 0], ["Ir", "2e", 0, 0.5, 0.5]], "relaxed_in": "r²SCAN", "before_relaxation": {"source": "a calculated one from the Alexandria database", "space_group": "P4/mmm", "cell": {"a": 3.831, "c": 3.616}, "sites": [["V", "1a", 0, 0, 0], ["Ni", "1c", 0.5, 0.5, 0], ["Ir", "2e", 0, 0.5, 0.5]]}}, "values": {"formation_energy_eV_per_atom": -0.406, "energy_above_hull_meV_per_atom": 38, "cohesive_energy_eV_per_atom": 6.3, "band_gap_eV": 0.0, "states_at_fermi_level_per_eV_per_atom": 0.87, "unenhanced_sommerfeld_coefficient_mJ_per_K2_per_mol_of_atoms": 2.06, "density_g_per_cm3": 15.84, "volume_Å3_per_atom": 12.95, "magnetic_order": "ferrimagnetic", "kind_of_order_is_decided_in_this_method": false, "net_moment_μB_per_formula_unit": 0.36, "formation_energy_with_spin_orbit_eV_per_atom": -0.409, "band_gap_with_spin_orbit_eV": 0.0, "states_at_fermi_level_with_spin_orbit_per_eV_per_atom": 0.92, "dimensions_of_bonding": 3, "is_polar": false, "nearest_neighbours_Å": {"Ni–Ir": 2.61, "V–Ir": 2.61}, "neighbours": {"V": "8 Ir at 2.61 Å and 4 Ni at 2.69 Å [cuboctahedron]", "Ni": "8 Ir at 2.61 Å and 4 V at 2.69 Å [cuboctahedron]", "Ir": "4 V at 2.61 Å, 4 Ni at 2.61 Å and 4 Ir at 2.69 Å [cuboctahedron]"}, "shortest_distances_of_other_pairs_Å": {"V–V": 3.57, "Ni–Ni": 3.57}, "lowest_mixture_of_other_formulas": [{"formula": "VIr3", "space_group": "P6_3/mmc", "share_of_atoms": 0.667, "formation_energy_eV_per_atom": -0.554, "structure_is_from": "the Materials Project"}, {"formula": "VNi3", "space_group": "I4/mmm", "share_of_atoms": 0.333, "formation_energy_eV_per_atom": -0.223, "structure_is_from": "the Materials Project"}], "energy_above_that_mixture_meV_per_atom": 38}, "notes_on_the_results": {"notes": ["Another structure of this formula, one built by analogy with a form of VCo₂Ni, in space group R-3m, lies 24 meV per atom below the crystal. That structure has a formation energy of −0.430 eV per atom and 13.1 Å³ per atom, and is listed with 12 atoms in its primitive cell. On its own mesh of k-points, that structure's gap is zero in r²SCAN.", "The VIr₃ in the mixture lies 19 meV per atom below a measured form, which is in space group Pm-3m (COD 1538096).", "The magnetic order is undecided, since the lowest states are too close to rank with confidence. DFT often gives a metal weak moments that the real one lacks, so this one's may not be real."]}, "run_times": {"relaxation_and_ground_state": ["The learned potential PET-OMat, first guess at the structure, which DFT may not use (4 atoms): 7 s on 4 vCPUs (Intel Xeon).", "r²SCAN single point, 14 runs: from 8 s (4 atoms, 180 k-points, spin-polarised) to 22 s (4 atoms, 800 k-points, spin-polarised, light settings) on 4 vCPUs, summing to 3.1 min.", "r²SCAN single point (8 atoms, 432 k-points, spin-polarised, light settings): 8 s on 16 vCPUs (AMD EPYC).", "r²SCAN relaxation (4 atoms, 686 k-points, spin-polarised, 5 steps): 27 s on 4 vCPUs (Intel Xeon).", "r²SCAN relaxation, 2 runs (4 atoms, 4,056 k-points): 12 s (6 steps) and 13 s (spin-polarised, 4 steps) on 16 vCPUs (AMD EPYC).", "r²SCAN single point with band energies (4 atoms, 4,056 k-points, bands at 356 k-points, spin-polarised): 13 s on 16 vCPUs (AMD EPYC).", "r²SCAN single point with density of states (4 atoms, 2,662 k-points, spin-polarised): 29 s on 4 vCPUs (Intel Xeon).", "r²SCAN+SOC single point with density of states (4 atoms, 2,662 k-points): 21 s on 16 vCPUs (AMD EPYC).", "Together these used 34 vCPU-minutes."]}}